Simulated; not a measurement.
{"fragment": "Ni(CH3CH(CH3)NC(CH2)NCH(CH3)CH3)(iPr-amd)", "formula": "NiC16H33N4", "abbreviations": {"iPr-amd": "N,N'-diisopropylacetamidinate, C8H17N2"}, "face": "NiSi(111)", "about": "Part of a network of reactions for the thermal atomic layer deposition of NiSi on itself. The slab was cut from the crystal at rev-vdW-DF2's lattice (a = 5.156, b = 3.364, c = 5.600 Å), and is 8.2 Å thick, with its lowest 57% of atoms held and Ni and Si outermost. In rev-vdW-DF2 it had the lowest surface energy, by only 1 to 3%, of 39 endings of 9 low-index faces that aren't polar, each in its smallest cell, at chemical potentials midway between those of the film's equilibria with its two neighbouring solids. In rev-vdW-DF2's tests of this slab with Cl, CO and an adatom, a finer k-mesh than the energies' moved an energy of adsorption by up to 0.01 eV (0.8%), a wider cell (where the site was the same) by 0.009 eV (0.7%), and more held layers by 0.03 eV (2.3%), where the percentages are of those energies' mean size.", "method": "Plane-wave PAW DFT. rev-vdW-DF2 made the structures and vibrations, from starts that learned potentials proposed, and r²SCAN+rVV10, optB88-vdW and RPBE are single points on those structures. optB88-vdW is close kin to rev-vdW-DF2, so their agreement shows little, and RPBE has no dispersion, so it binds large fragments too weakly. A star marks what is adsorbed. Each fragment is alone in its cell on a clean face, where a film that grows is crowded and rough. Energies are electronic, with no zero-point energy unless they say so. The slab is Ni56Si64, with its lowest 68 atoms held, in a cell of 1.54 nm² by 27.5 Å, with a dipole correction. Its k-mesh is 2×2 shifted for structures and 3×3 shifted for energies, which are extrapolated from a Gaussian smearing of 0.2 eV. Each energy had a search for lower electronic states. rev-vdW-DF2's also tested for a magnet, and the other methods have spin only where it found one. Free molecules and solids were relaxed in rev-vdW-DF2 too, in cells and meshes of their own, and each method has one cutoff for them and the slab. Atoms count as bonded within 1.22 times the sum of their covalent radii plus 0.1 Å, and hollows of different stacking aren't told apart. Wavenumbers are with the slab held still, so by the reduced mass the stretch of a bond to one of its atoms is too low, by up to about half where that atom is much the lighter.", "search": "The learned potential PET-MAD relaxed 112 starts, which were made by docking it at random sites. It then tried 96 changes to the lowest. Another learned potential relaxed 144 more starts. DFT relaxed 5 of the proposed structures. Its state came from none of those searches' starts, but from a second search or a saddle's descent.", "known_errors": ["Against 9 binding energies of H, O and small molecules on Ru, Rh and Ir, derived from measurements, the mean absolute error was 0.33 eV (29% of the mean size) in rev-vdW-DF2, 0.49 (43%) in r²SCAN+rVV10, 0.33 (29%) in optB88-vdW and 0.29 (25%) in RPBE. In rev-vdW-DF2, all of them were too strong. RPBE's error is mostly that of NH₃ and two alkanes, which it binds too weakly or not at all. In rev-vdW-DF2, 7 differences between them of over 0.2 eV (0.61 on average) were 25% off, and 100% had the right sign. So rev-vdW-DF2 missed our pass mark (0.2 eV and 25%, with differences under 50% off and 85% right in sign). Trends between faces are barely tested. No measured case had a halogen, a precursor or a large ligand, or was on Mo or a compound.", "In all 26 whole reactions that were checked against tabulated enthalpies (of metal halides, carbonyls and RuO₄), all four methods put the way from the gaseous precursor to the film too far uphill, by a mean 1.6 to 1.9 eV a molecule (47% to 57% of the mean size). Their spread doesn't show this error, and how it's shared among the steps is unknown.", "A random 75 early fragments were searched again, about three times as hard and from another seed. In rev-vdW-DF2 that found a state over 0.1 eV lower (3% of a mean formation energy) in 6 of them, by at most 0.8 eV. The larger ones among them had had about 50 to 65 starts on PET-MAD, where later ones have 112."], "first_starts_that_became_something_else_on_PET-MAD": {"Ni(iPr-amd)* + CH3CH(CH3)NC(CH2)NCH(CH3)CH3*": 7, "Ni(CH3CH(CH3)NC(CH2)NCH(CH3)CH3)* + iPr-amd*": 2, "Ni(CH3CH(CH3)NC(CH(CH3)2)(CH3)N(NCH(CH3)2)C(CH2)NCH(CH3)CH3)*": 1}, "formation_energy_eV": {"reaction": "Ni(solid) + 16 CH4(g) + 4 NH3(g) → Ni(CH3CH(CH3)NC(CH2)NCH(CH3)CH3)(iPr-amd)* + 21.5 H2(g)", "rev-vdW-DF2": 10.86, "r²SCAN+rVV10": 12.26, "optB88-vdW": 10.38, "RPBE": 18.03, "range": "7.65 eV, 59% of their mean size (1.88 eV without RPBE)", "signs": "agree"}, "in_rev-vdW-DF2": {"bonded": "Ni to 3 Si; C to 1 Si; N to 1 Si (×2)", "bonds_to_the_slab_Å": {"Ni1–Si(s)": [2.19, 2.3, 2.52], "C2–Si(s)": [1.99], "N6–Si(s)": [1.78], "N33–Si(s)": [1.82]}, "own_bonds_Å": {"C2–C5": 1.49, "C5–N6": 1.41, "N6–C7": 1.48, "C7–C9": 1.53, "C7–C13": 1.53, "Ni1–N17": 2.13, "C5–N17": 1.31, "N17–C18": 1.48, "C18–C20": 1.53, "C18–C24": 1.53, "C28–C32": 1.52, "C32–N33": 1.41, "N33–C34": 1.51, "C34–C36": 1.53, "C34–C40": 1.53, "Ni1–N44": 2.0, "C32–N44": 1.31, "N44–C45": 1.5, "C45–C47": 1.53, "C45–C51": 1.54}, "bader_charge_e": -2.07, "bader_charges_e": {"Ni1": 0.04, "C2": -0.55, "C5": 0.93, "N6": -1.41, "C7": 0.35, "C9": 0.02, "C13": 0.01, "N17": -1.1, "C18": 0.33, "C20": 0.03, "C24": 0.01, "C28": 0.01, "C32": 0.98, "N33": -1.36, "C34": 0.32, "C36": -0.0, "C40": 0.01, "N44": -1.1, "C45": 0.3, "C47": 0.03, "C51": 0.01}, "work_function_eV": {"clean": 4.92, "with_it": 3.5}, "largest_move_of_a_slab_atom_Å": 0.3, "poses_and_their_eV_above_it_on_the_structures_mesh": [["Ni to 3 Si; C to 1 Si; N to 1 Si (×2)", 0.0], ["Ni to 1 Ni and 3 Si; C to 1 Si; N to 1 Ni; N to 1 Si", 0.35], ["Ni to 3 Si; C to 1 Si; N to 1 Si (×2)", 0.42], ["Ni to 1 Ni and 3 Si; C to 1 Si; N to 1 Si (×2)", 0.69]], "structure_Å": "Ni1 0.00 0.00 1.07; C2 4.16 0.17 2.00; H3 4.75 1.05 2.24; H4 4.55 -0.71 2.52; C5 2.70 0.43 2.11; N6 2.34 1.69 1.60; C7 2.52 2.90 2.43; H8 2.21 3.73 1.76; C9 1.55 2.90 3.61; H10 0.52 2.82 3.25; H11 1.65 3.84 4.18; H12 1.76 2.07 4.30; C13 3.95 3.23 2.87; H14 3.96 4.26 3.27; H15 4.30 2.56 3.67; H16 4.66 3.19 2.03; N17 1.70 -0.41 2.28; C18 1.78 -1.76 2.90; H19 1.14 -2.37 2.25; C20 1.13 -1.68 4.28; H21 0.11 -1.31 4.22; H22 1.12 -2.69 4.74; H23 1.71 -1.02 4.94; C24 3.12 -2.49 3.02; H25 2.90 -3.53 3.33; H26 3.77 -2.05 3.80; H27 3.67 -2.55 2.07; C28 -3.13 -1.81 3.56; H29 -3.20 -2.82 3.97; H30 -4.08 -1.61 3.03; H31 -3.05 -1.12 4.40; C32 -2.00 -1.65 2.57; N33 -1.53 -2.82 1.94; C34 -1.42 -3.99 2.89; H35 -1.34 -3.53 3.88; C36 -2.61 -4.95 2.88; H37 -3.59 -4.44 2.90; H38 -2.60 -5.58 1.97; H39 -2.55 -5.63 3.75; C40 -0.14 -4.82 2.73; H41 0.01 -5.40 3.65; H42 -0.21 -5.55 1.91; H43 0.75 -4.21 2.55; N44 -1.49 -0.47 2.32; C45 -1.96 0.78 3.01; H46 -1.54 1.58 2.38; C47 -1.30 0.93 4.39; H48 -1.67 0.19 5.11; H49 -0.21 0.84 4.32; H50 -1.53 1.93 4.78; C51 -3.47 1.07 3.09; H52 -3.60 2.16 3.09; H53 -4.01 0.69 2.21; H54 -3.94 0.67 4.00; Si(s) -1.47 0.75 -0.53; Si(s) 1.55 1.68 0.00; Si(s) 1.30 -0.97 -0.40; Si(s) 4.46 -0.08 0.05; Si(s) -1.31 -3.05 0.15"}, "doubts": ["Some of these results are doubtful; see the notes after them."], "notes_on_the_results": {"doubts": ["In DFT 1 of its 5 starts didn't stay whole, and the lowest of those became Ni(iPr-amd)* + CH3CH(CH3)NC(CH2)NCH(CH3)CH3*, so this minimum may be a high and short-lived one, whose energy is no guide to how strongly the face binds it."]}, "run_times": ["a search for a fragment's poses with the learned potential PET-MAD (174 atoms): 2,625 s on 16 vCPUs (AMD EPYC).", "relaxations with a learned potential, and not DFT (174 atoms): 39 s on one shared H100.", "rev-vdW-DF2 relaxation of a slab, 6 runs (120 to 174 atoms): 55 to 947 s each on 16 vCPUs (AMD EPYC, Intel Xeon).", "rev-vdW-DF2 single point on a slab, with a search for lower electronic states, 3 runs (120 to 174 atoms): 36 to 696 s each on 16 vCPUs (AMD EPYC).", "r²SCAN+rVV10 single point on a slab, with a search for lower electronic states, 2 runs (120 to 174 atoms): 214 to 317 s each on 16 vCPUs (AMD EPYC).", "optB88-vdW single point on a slab, with a search for lower electronic states, 2 runs (120 to 174 atoms): 69 to 104 s each on 16 vCPUs (AMD EPYC).", "RPBE single point on a slab, with a search for lower electronic states, 2 runs (120 to 174 atoms): 54 to 102 s each on 16 vCPUs (AMD EPYC).", "rev-vdW-DF2 force constants of an adsorbate by finite differences in the DFT code, 9 runs (174 atoms): 1,038 to 2,424 s each on 16 vCPUs (AMD EPYC, Intel Xeon)."]}